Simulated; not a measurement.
{"formula": "Ag3Zn2Al2", "space_group": "P-1", "property": "relaxed structure and formation energy", "method": {"name": "r²SCAN", "program": "dft", "known_error": "On alloys and other crystals with few anions or none in our tests, it missed measured formation enthalpies by 0.05 eV per atom and volumes by 1.5% on average. Its competing phases and elements may have used any of our builds. Put on one zero, their energies agreed within 0.13 meV per atom in nine of ten, but about one magnetic run in fifty ended in another state."}, "notes": ["The hull is built from a list of measured and predicted phases of these elements, in the same method. Most of those were relaxed by a learned potential and then loosely by DFT, which in a few left the potential's cell as it was.", "In our tests the cohesive energies of 22 transition metals missed by 0.4 eV per atom on average, and a compound carries its elements' errors in proportion.", "The states at the Fermi level are averaged over about 0.1 eV.", "A label such as Ag1 counts that element's sites, in the structure's order.", "The crystal's structure is within 0.1 Å of space group C2/m.", "The formation energy is relative to fcc Ag, hcp Zn and fcc Al.", "Our list of phases has no other structure of this formula, so none was compared."], "values": {"formation_energy_eV_per_atom": -0.015, "energy_above_hull_meV_per_atom": 30, "cohesive_energy_eV_per_atom": 2.69, "band_gap_eV": 0.0, "states_at_fermi_level_per_eV_per_atom": 0.27, "unenhanced_sommerfeld_coefficient_mJ_per_K2_per_mol_of_atoms": 0.63, "density_g_per_cm3": 7.57, "volume_Å3_per_atom": 15.92, "magnetic_order": "none", "dimensions_of_bonding": 3, "is_polar": false, "nearest_neighbours_Å": {"Ag–Al": 2.67, "Zn–Zn": 2.69}, "neighbours": {"Ag1": "2 Al at 2.72 Å, 4 Zn at 2.80 Å and 6 Ag (2 at 2.89, 2 at 2.90 and 2 at 2.98 Å) [cuboctahedron]", "Ag2": "3 Al (1 at 2.67, 1 at 2.77 and 1 at 2.78 Å), 3 Zn (1 at 2.76, 1 at 2.78 and 1 at 2.89 Å) and 6 Ag at 2.86 to 2.98 Å [cuboctahedron]", "Zn": "3 Zn (1 at 2.69 and 2 at 2.98 Å), 4 Al at 2.75 to 2.83 Å and 5 Ag at 2.76 to 2.89 Å [cuboctahedron]", "Al": "4 Ag at 2.67 to 2.78 Å, 4 Zn at 2.75 to 2.83 Å and 4 Al (2 at 2.86 and 2 at 2.98 Å) [cuboctahedron]"}, "lowest_mixture_of_other_formulas": [{"formula": "AgAl", "space_group": "Pmmn", "share_of_atoms": 0.571, "formation_energy_eV_per_atom": -0.043, "structure_is_from": "Alexandria"}, {"formula": "AgZn2", "space_group": "Fd-3m", "share_of_atoms": 0.429, "formation_energy_eV_per_atom": -0.048, "structure_is_by_analogy": true}], "energy_above_that_mixture_meV_per_atom": 30}, "structure": {"cell": {"a": 2.98, "b": 6.171, "c": 6.722, "alpha": 111.15, "beta": 90.17, "gamma": 103.71}, "sites": [["Ag", "1a", 0, 0, 0], ["Ag", "2i", 0.2769, 0.5547, 0.842], ["Zn", "2i", 0.4336, 0.8648, 0.2892], ["Al", "2i", 0.1418, 0.2808, 0.4244]], "relaxed_in": "r²SCAN", "before_relaxation": {"source": "a calculated one from the Alexandria database", "space_group": "P-1", "cell": {"a": 3.009, "b": 6.33, "c": 6.727, "alpha": 111.97, "beta": 90.43, "gamma": 101.69}, "sites": [["Ag", "1a", 0, 0, 0], ["Ag", "2i", 0.277, 0.5586, 0.8426], ["Zn", "2i", 0.4395, 0.8638, 0.2903], ["Al", "2i", 0.156, 0.2826, 0.4241]]}}, "notes_on_the_results": {"notes": ["DFT reaches this structure both by itself and after a learned potential has taken the relaxation's first steps. No distortion of lower symmetry was looked for, except any that an order of spins or orbitals brings, so the crystal may be unstable against one.", "No lower state came from starting with parallel spins."]}, "run_times": {"relaxation_and_ground_state": ["The learned potential PET-MAD, first guess at the structure, which DFT may not use (7 atoms): 13 s on 4 vCPUs (AMD EPYC).", "r²SCAN single point, 3 runs (7 atoms): from 11 s (96 k-points, spin-polarised) to 13 s (84 k-points, spin-polarised) on 4 vCPUs (AMD EPYC), summing to 35 s.", "r²SCAN single point, 2 runs (7 atoms, 360 k-points, spin-polarised, light settings): 10 to 11 s each on 16 vCPUs (AMD EPYC).", "r²SCAN relaxation, 3 runs (7 atoms): from 11 s (144 k-points, 6 steps) to 30 s (864 k-points, 6 steps) on 16 vCPUs (AMD EPYC), summing to 62 s.", "r²SCAN single point with band energies (7 atoms, 462 k-points, bands at 1,090 k-points): 16 s on 16 vCPUs (AMD EPYC).", "Together these used 30 vCPU-minutes."]}}